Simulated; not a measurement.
{"material": "amorphous Ca₀.₆Si₀.₄O₁.₄ on 4H-SiC", "family": "amorphous insulators on GaN and silicon carbide", "design": {"channel": "4H-SiC", "host": "Ca", "guest": "Si", "share": 0.4, "nitrogen": 0}, "what": "one periodic stack of amorphous Ca₀.₆Si₀.₄O₁.₄ and 4H-SiC(0001), with two interfaces", "formula": "Ca27C120H24O75Si138", "method": "Quenched from the melt with the learned potential PET-MAD, and partly relaxed in r²SCAN with the channel's inner planes held. The barriers use this stack's line-up, HSE06 edges for the channel, and dielectric-dependent PBE0 edges for the vibrating glass. The channel is two mirrored halves, whose backs are capped with hydrogen and face each other across a gap.", "check_against_measurements": {"summary": "Barriers for holes were compared with 18 photoemission values from three groups, mostly of simple oxides on GaN. A change of insulator within one group's values was 0.63 eV off, against 1.03 eV for predicting no change, but among the metal oxides alone it was hardly better than predicting no change. Barriers for electrons failed the same check (1.6 eV off, no better than no change), and oxynitrides, the interface's own dipole and the other properties are unchecked.", "properties": {"barrier for holes": {"bar": "missed, with an error in a change of 0.63 eV, where 0.5 was allowed and predicting no change gives 1.03", "least_change_taken_as_resolved": "0.65 eV"}}, "failed": {"barrier for electrons": "an error in a change of 1.63 eV, against a bar of 0.50 and 1.60 for predicting no change"}}, "known_limit": "Against 12 measured cases on GaN and SiC, ten of this method's conduction edges were within about 0.8 eV, as often high as low. MgO's was about 3 eV too low, and that of an oxide of Al and Ti 1.5 eV too high. So a change in the barrier for electrons between insulators was no better than predicting none.", "caveats": ["By our own rule, a cell is partly crystallised if its cations' strongest Bragg peak is over half a perfect crystal's. Glassy ones have 0.15 to 0.4 of it, and some lie between.", "The hybrid's gaps of these glasses can miss those of real films by about 2 eV either way. Silica's is 9.9 eV against a measured 8.9 (Afanas'ev and Stesmans, 2000), and MgO's barriers on GaN are 2.3 eV for holes and 0.1 for electrons, against a measured 1.2 and 2.8 (Supardan and colleagues, 2019)."], "quench_ps": 13.8, "partly_crystallised": false, "strongest_bragg_peak_of_the_cations": 0.268, "barriers_ev": {"electrons": -0.608, "holes": 4.246}, "r2scan_gap_at_one_k_point_ev": 1.314, "largest_force_left_ev_angstrom": 0.116, "structure_from_learned_potential": {"lattice_angstrom": [[9.228, 5.328, 0.0], [-9.228, 5.328, 0.0], [0.0, 0.0, 50.064]], "sites_fractional": [["Si", 0.0091, 0.512, 0.5477], ["Si", 0.1697, 0.843, 0.5473], ["Si", 0.9983, 0.0004, 0.548], ["Si", 0.1649, 0.3308, 0.5492], ["Si", 0.3332, 0.6696, 0.5483], ["Si", 0.3345, 0.1716, 0.5478], ["Si", 0.5024, 0.504, 0.545], ["Si", 0.6683, 0.8354, 0.5484], ["Si", 0.5008, 0.0003, 0.5481], ["Si", 0.6675, 0.3361, 0.5459], ["Si", 0.8323, 0.6683, 0.5462], ["Si", 0.8338, 0.174, 0.5486], ["C", 0.1714, 0.6743, 0.5348], ["C", 0.3369, 0.0061, 0.5347], ["C", 0.1661, 0.1673, 0.535], ["C", 0.3324, 0.5014, 0.5359], ["C", 0.4996, 0.833, 0.5352], ["C", 0.5015, 0.3366, 0.5338], ["C", 0.6686, 0.6695, 0.5338], ["C", 0.8334, 0.0053, 0.5354], ["C", 0.6664, 0.1692, 0.535], ["C", 0.8376, 0.5033, 0.5349], ["C", 0.9982, 0.8337, 0.5347], ["C", 0.0031, 0.3404, 0.5358], ["Si", 0.1678, 0.668, 0.4972], ["Si", 0.3339, 0.0011, 0.4973], ["Si", 0.1662, 0.1666, 0.4976], ["Si", 0.3327, 0.5002, 0.4975], ["Si", 0.4995, 0.833, 0.4976], ["Si", 0.4998, 0.3332, 0.4966], ["Si", 0.6674, 0.6677, 0.4966], ["Si", 0.8333, 0.0012, 0.4978], ["Si", 0.6664, 0.1667, 0.4973], ["Si", 0.8346, 0.5005, 0.4969], ["Si", 0.9995, 0.8335, 0.4971], ["Si", 0.0006, 0.3344, 0.4978], ["C", 0.1667, 0.5, 0.4846], ["C", 0.3333, 0.8333, 0.4846], ["C", 0.1667, 1.0, 0.4846], ["C", 0.3333, 0.3333, 0.4846], ["C", 0.5, 0.6667, 0.4846], ["C", 0.5, 0.1667, 0.4846], ["C", 0.6667, 0.5, 0.4846], ["C", 0.8333, 0.8333, 0.4846], ["C", 0.6667, 1.0, 0.4846], ["C", 0.8333, 0.3333, 0.4846], ["C", 0.0, 0.6667, 0.4846], ["C", 0.0, 0.1667, 0.4846], ["Si", 0.1667, 0.5, 0.4468], ["Si", 0.3333, 0.8333, 0.4468], ["Si", 0.1667, 1.0, 0.4468], ["Si", 0.3333, 0.3333, 0.4468], ["Si", 0.5, 0.6667, 0.4468], ["Si", 0.5, 0.1667, 0.4468], ["Si", 0.6667, 0.5, 0.4468], ["Si", 0.8333, 0.8333, 0.4468], ["Si", 0.6667, 1.0, 0.4468], ["Si", 0.8333, 0.3333, 0.4468], ["Si", 0.0, 0.6667, 0.4468], ["Si", 0.0, 0.1667, 0.4468], ["C", 0.1667, 0.6667, 0.4342], ["C", 0.3333, 0.0, 0.4342], ["C", 0.1667, 0.1667, 0.4342], ["C", 0.3333, 0.5, 0.4342], ["C", 0.5, 0.8333, 0.4342], ["C", 0.5, 0.3333, 0.4342], ["C", 0.6667, 0.6667, 0.4342], ["C", 0.8333, 0.0, 0.4342], ["C", 0.6667, 0.1667, 0.4342], ["C", 0.8333, 0.5, 0.4342], ["C", 0.0, 0.8333, 0.4342], ["C", 0.0, 0.3333, 0.4342], ["Si", 0.1667, 0.6667, 0.3965], ["Si", 0.3333, 0.0, 0.3965], ["Si", 0.1667, 0.1667, 0.3965], ["Si", 0.3333, 0.5, 0.3965], ["Si", 0.5, 0.8333, 0.3965], ["Si", 0.5, 0.3333, 0.3965], ["Si", 0.6667, 0.6667, 0.3965], ["Si", 0.8333, 0.0, 0.3965], ["Si", 0.6667, 0.1667, 0.3965], ["Si", 0.8333, 0.5, 0.3965], ["Si", 0.0, 0.8333, 0.3965], ["Si", 0.0, 0.3333, 0.3965], ["C", 1.0, 0.5, 0.384], ["C", 0.1667, 0.8333, 0.384], ["C", 0.0, 0.0, 0.384], ["C", 0.1667, 0.3333, 0.384], ["C", 0.3333, 0.6667, 0.384], ["C", 0.3333, 0.1667, 0.384], ["C", 0.5, 0.5, 0.384], ["C", 0.6667, 0.8333, 0.384], ["C", 0.5, 1.0, 0.384], ["C", 0.6667, 0.3333, 0.384], ["C", 0.8333, 0.6667, 0.384], ["C", 0.8333, 0.1667, 0.384], ["Si", 1.0, 0.5, 0.3462], ["Si", 0.1667, 0.8333, 0.3462], ["Si", 0.0, 0.0, 0.3462], ["Si", 0.1667, 0.3333, 0.3462], ["Si", 0.3333, 0.6667, 0.3462], ["Si", 0.3333, 0.1667, 0.3462], ["Si", 0.5, 0.5, 0.3462], ["Si", 0.6667, 0.8333, 0.3462], ["Si", 0.5, 1.0, 0.3462], ["Si", 0.6667, 0.3333, 0.3462], ["Si", 0.8333, 0.6667, 0.3462], ["Si", 0.8333, 0.1667, 0.3462], ["C", 0.1667, 0.6667, 0.3336], ["C", 0.3333, 0.0, 0.3336], ["C", 0.1667, 0.1667, 0.3336], ["C", 0.3333, 0.5, 0.3336], ["C", 0.5, 0.8333, 0.3336], ["C", 0.5, 0.3333, 0.3336], ["C", 0.6667, 0.6667, 0.3336], ["C", 0.8333, 0.0, 0.3336], ["C", 0.6667, 0.1667, 0.3336], ["C", 0.8333, 0.5, 0.3336], ["C", 0.0, 0.8333, 0.3336], ["C", 0.0, 0.3333, 0.3336], ["H", 0.1667, 0.6667, 0.3122], ["H", 0.3333, 0.0, 0.3122], ["H", 0.1667, 0.1667, 0.3122], ["H", 0.3333, 0.5, 0.3122], ["H", 0.5, 0.8333, 0.3122], ["H", 0.5, 0.3333, 0.3122], ["H", 0.6667, 0.6667, 0.3122], ["H", 0.8333, 0.0, 0.3122], ["H", 0.6667, 0.1667, 0.3122], ["H", 0.8333, 0.5, 0.3122], ["H", 0.0, 0.8333, 0.3122], ["H", 0.0, 0.3333, 0.3122], ["Si", 0.9964, 0.5017, 0.9996], ["Si", 0.1638, 0.8332, 0.9978], ["Si", 0.0032, 0.0, 0.9983], ["Si", 0.1721, 0.331, 0.999], ["Si", 0.3314, 0.6661, 0.9983], ["Si", 0.3375, 0.1685, 0.0022], ["Si", 0.5019, 0.5032, 0.0047], ["Si", 0.6661, 0.835, 0.9992], ["Si", 0.5011, 0.0007, 0.9984], ["Si", 0.6686, 0.3361, 0.0013], ["Si", 0.8293, 0.6691, 0.9986], ["Si", 0.8364, 0.1685, 0.9976], ["C", 0.1662, 0.6678, 0.0116], ["C", 0.3334, 0.999, 0.0118], ["C", 0.1687, 0.1655, 0.0127], ["C", 0.3323, 0.5013, 0.0129], ["C", 0.4982, 0.8335, 0.0117], ["C", 0.5026, 0.3342, 0.0147], ["C", 0.6674, 0.6712, 0.0136], ["C", 0.8355, 0.002, 0.0113], ["C", 0.6689, 0.1681, 0.0115], ["C", 0.8316, 0.5023, 0.0127], ["C", 0.9992, 0.8332, 0.0118], ["C", 0.0029, 0.3345, 0.0111], ["Si", 0.1667, 0.6671, 0.0495], ["Si", 0.3329, 0.9989, 0.0498], ["Si", 0.1663, 0.166, 0.0502], ["Si", 0.3322, 0.5006, 0.0504], ["Si", 0.4994, 0.8332, 0.0496], ["Si", 0.5007, 0.3331, 0.0515], ["Si", 0.6678, 0.6685, 0.0507], ["Si", 0.8339, 0.0005, 0.0494], ["Si", 0.6674, 0.1667, 0.0497], ["Si", 0.8332, 0.5007, 0.0502], ["Si", 0.9999, 0.8333, 0.0495], ["Si", 0.0004, 0.3332, 0.0494], ["C", 0.1667, 0.5, 0.0628], ["C", 0.3333, 0.8333, 0.0628], ["C", 0.1667, 1.0, 0.0628], ["C", 0.3333, 0.3333, 0.0628], ["C", 0.5, 0.6667, 0.0628], ["C", 0.5, 0.1667, 0.0628], ["C", 0.6667, 0.5, 0.0628], ["C", 0.8333, 0.8333, 0.0628], ["C", 0.6667, 1.0, 0.0628], ["C", 0.8333, 0.3333, 0.0628], ["C", 0.0, 0.6667, 0.0628], ["C", 0.0, 0.1667, 0.0628], ["Si", 0.1667, 0.5, 0.1006], ["Si", 0.3333, 0.8333, 0.1006], ["Si", 0.1667, 1.0, 0.1006], ["Si", 0.3333, 0.3333, 0.1006], ["Si", 0.5, 0.6667, 0.1006], ["Si", 0.5, 0.1667, 0.1006], ["Si", 0.6667, 0.5, 0.1006], ["Si", 0.8333, 0.8333, 0.1006], ["Si", 0.6667, 1.0, 0.1006], ["Si", 0.8333, 0.3333, 0.1006], ["Si", 0.0, 0.6667, 0.1006], ["Si", 0.0, 0.1667, 0.1006], ["C", 0.1667, 0.6667, 0.1132], ["C", 0.3333, 0.0, 0.1132], ["C", 0.1667, 0.1667, 0.1132], ["C", 0.3333, 0.5, 0.1132], ["C", 0.5, 0.8333, 0.1132], ["C", 0.5, 0.3333, 0.1132], ["C", 0.6667, 0.6667, 0.1132], ["C", 0.8333, 0.0, 0.1132], ["C", 0.6667, 0.1667, 0.1132], ["C", 0.8333, 0.5, 0.1132], ["C", 0.0, 0.8333, 0.1132], ["C", 0.0, 0.3333, 0.1132], ["Si", 0.1667, 0.6667, 0.1509], ["Si", 0.3333, 0.0, 0.1509], ["Si", 0.1667, 0.1667, 0.1509], ["Si", 0.3333, 0.5, 0.1509], ["Si", 0.5, 0.8333, 0.1509], ["Si", 0.5, 0.3333, 0.1509], ["Si", 0.6667, 0.6667, 0.1509], ["Si", 0.8333, 0.0, 0.1509], ["Si", 0.6667, 0.1667, 0.1509], ["Si", 0.8333, 0.5, 0.1509], ["Si", 0.0, 0.8333, 0.1509], ["Si", 0.0, 0.3333, 0.1509], ["C", 1.0, 0.5, 0.1633], ["C", 0.1667, 0.8333, 0.1633], ["C", 0.0, 0.0, 0.1633], ["C", 0.1667, 0.3333, 0.1633], ["C", 0.3333, 0.6667, 0.1633], ["C", 0.3333, 0.1667, 0.1633], ["C", 0.5, 0.5, 0.1633], ["C", 0.6667, 0.8333, 0.1633], ["C", 0.5, 1.0, 0.1633], ["C", 0.6667, 0.3333, 0.1633], ["C", 0.8333, 0.6667, 0.1633], ["C", 0.8333, 0.1667, 0.1633], ["Si", 1.0, 0.5, 0.2012], ["Si", 0.1667, 0.8333, 0.2012], ["Si", 0.0, 0.0, 0.2012], ["Si", 0.1667, 0.3333, 0.2012], ["Si", 0.3333, 0.6667, 0.2012], ["Si", 0.3333, 0.1667, 0.2012], ["Si", 0.5, 0.5, 0.2012], ["Si", 0.6667, 0.8333, 0.2012], ["Si", 0.5, 1.0, 0.2012], ["Si", 0.6667, 0.3333, 0.2012], ["Si", 0.8333, 0.6667, 0.2012], ["Si", 0.8333, 0.1667, 0.2012], ["C", 0.1667, 0.6667, 0.2138], ["C", 0.3333, 0.0, 0.2138], ["C", 0.1667, 0.1667, 0.2138], ["C", 0.3333, 0.5, 0.2138], ["C", 0.5, 0.8333, 0.2138], ["C", 0.5, 0.3333, 0.2138], ["C", 0.6667, 0.6667, 0.2138], ["C", 0.8333, 0.0, 0.2138], ["C", 0.6667, 0.1667, 0.2138], ["C", 0.8333, 0.5, 0.2138], ["C", 0.0, 0.8333, 0.2138], ["C", 0.0, 0.3333, 0.2138], ["H", 0.1667, 0.6667, 0.2351], ["H", 0.3333, 0.0, 0.2351], ["H", 0.1667, 0.1667, 0.2351], ["H", 0.3333, 0.5, 0.2351], ["H", 0.5, 0.8333, 0.2351], ["H", 0.5, 0.3333, 0.2351], ["H", 0.6667, 0.6667, 0.2351], ["H", 0.8333, 0.0, 0.2351], ["H", 0.6667, 0.1667, 0.2351], ["H", 0.8333, 0.5, 0.2351], ["H", 0.0, 0.8333, 0.2351], ["H", 0.0, 0.3333, 0.2351], ["Si", 0.1168, 0.3481, 0.7848], ["Ca", 0.661, 0.1658, 0.9381], ["O", 0.6636, 0.7342, 0.685], ["O", 0.2249, 0.7673, 0.6215], ["O", 0.52, 0.5027, 0.5783], ["O", 0.4068, 0.7262, 0.9016], ["Si", 0.4925, 0.6881, 0.6795], ["O", 0.661, 0.8297, 0.9667], ["O", 0.0357, 0.1691, 0.9126], ["O", 0.9178, 0.746, 0.6511], ["O", 0.578, 0.0923, 0.6382], ["O", 0.4822, 0.3769, 0.9275], ["Si", 0.6909, 0.129, 0.7056], ["Ca", 0.3773, 0.8291, 0.8402], ["Si", 0.5821, 0.8204, 0.8909], ["O", 0.9878, 0.3839, 0.7892], ["O", 0.833, 0.1687, 0.9648], ["O", 0.9078, 0.3238, 0.9038], ["Ca", 0.343, 0.3533, 0.6079], ["Ca", 0.3804, 0.1385, 0.7127], ["O", 0.2111, 0.6315, 0.8616], ["Ca", 0.712, 0.1045, 0.864], ["O", 0.6741, 0.3626, 0.5791], ["Si", 0.4604, 0.1505, 0.8831], ["O", 0.1833, 0.2436, 0.6728], ["O", 0.8306, 0.6263, 0.6996], ["Ca", 0.333, 0.858, 0.9375], ["Ca", 0.0817, 0.7848, 0.7195], ["Ca", 0.8559, 0.368, 0.6087], ["O", 0.0737, 0.6621, 0.6821], ["Si", 0.7595, 0.7244, 0.7108], ["O", 0.1223, 0.6621, 0.7522], ["Ca", 0.8743, 0.9229, 0.6643], ["O", 0.9015, 0.8881, 0.7135], ["O", 0.3766, 0.0617, 0.9095], ["O", 0.4405, 0.7229, 0.7089], ["O", 0.3342, 0.9026, 0.717], ["O", 0.1915, 0.341, 0.8121], ["O", 0.9804, 0.5027, 0.9674], ["Si", 0.4438, 0.8519, 0.7278], ["O", 0.8144, 0.6669, 0.9667], ["O", 0.1699, 0.8556, 0.5791], ["O", 0.1482, 0.6451, 0.9152], ["O", 0.1955, 0.4408, 0.8971], ["Ca", 0.114, 0.4479, 0.9448], ["O", 0.6668, 0.6673, 0.7371], ["O", 0.2494, 0.7107, 0.8031], ["O", 0.7151, 0.0484, 0.6799], ["O", 0.506, 0.4888, 0.9719], ["O", 0.745, 0.9616, 0.6331], ["Ca", 0.0443, 0.4659, 0.8315], ["Ca", 0.0377, 0.4251, 0.6656], ["O", 0.0303, 0.5464, 0.5814], ["Ca", 0.511, 0.6462, 0.9427], ["O", 0.8274, 0.5302, 0.8999], ["O", 0.4165, 0.2687, 0.8718], ["Ca", 0.2, 0.1491, 0.9381], ["Ca", 0.6019, 0.4893, 0.8916], ["Si", 0.1767, 0.6219, 0.603], ["O", 0.8379, 0.3739, 0.856], ["O", 0.8717, 0.2323, 0.642], ["Si", 0.2741, 0.3769, 0.6939], ["Si", 0.235, 0.615, 0.8925], ["O", 0.8361, 0.1965, 0.5806], ["Ca", 0.9638, 0.1336, 0.6066], ["O", 0.1242, 0.4892, 0.6239], ["Ca", 0.8372, 0.9895, 0.9405], ["O", 0.1623, 0.3213, 0.5815], ["Ca", 0.0204, 0.4209, 0.7395], ["Ca", 0.3603, 0.0283, 0.6052], ["O", 0.6466, 0.3383, 0.967], ["Ca", 0.232, 0.2731, 0.85], ["Si", 0.9129, 0.6248, 0.6704], ["O", 0.3684, 0.1978, 0.969], ["O", 0.4579, 0.7658, 0.6564], ["Si", 0.8144, 0.3884, 0.8869], ["O", 0.6634, 0.8186, 0.5799], ["O", 0.6385, 0.7134, 0.9012], ["O", 0.6279, 0.4687, 0.6222], ["O", 0.2201, 0.014, 0.6797], ["O", 0.4032, 0.5116, 0.6762], ["O", 0.9919, 0.9875, 0.58], ["O", 0.1616, 0.8331, 0.9652], ["Ca", 0.5313, 0.8405, 0.609], ["O", 0.3612, 0.202, 0.6408], ["O", 0.3154, 0.6598, 0.5824], ["Si", 0.6599, 0.5002, 0.5915], ["O", 0.0668, 0.2269, 0.7615], ["O", 0.0143, 0.2452, 0.862], ["O", 0.2418, 0.5086, 0.7687], ["O", 0.3466, 0.1889, 0.58], ["O", 0.1666, 0.4295, 0.7049], ["O", 0.8459, 0.2267, 0.7194], ["Si", 0.0341, 0.2858, 0.8931], ["Ca", 0.9954, 0.8245, 0.6073], ["O", 0.0758, 0.0426, 0.6367], ["O", 0.5028, 0.0054, 0.966], ["Si", 0.5053, 0.3514, 0.9578], ["O", 0.1889, 0.3248, 0.9668], ["O", 0.3574, 0.3378, 0.7165], ["O", 0.6625, 0.977, 0.9064], ["O", 0.5963, 0.2028, 0.6981], ["O", 0.5034, 0.993, 0.5801], ["O", 0.8426, 0.4642, 0.6582], ["O", 0.4732, 0.054, 0.859], ["Ca", 0.9641, 0.6569, 0.9394], ["O", 0.3273, 0.6561, 0.9652], ["Si", 0.7197, 0.0837, 0.6472], ["Ca", 0.8799, 0.0548, 0.7401], ["Ca", 0.5991, 0.3109, 0.6553], ["O", 0.4067, 0.7777, 0.7574], ["O", 0.6097, 0.9918, 0.728], ["Si", 0.2105, 0.1198, 0.6572], ["Si", 0.245, 0.6699, 0.7724], ["Ca", 0.433, 0.5472, 0.7418], ["O", 0.016, 0.0087, 0.9659], ["Ca", 0.2894, 0.835, 0.6642], ["O", 0.8093, 0.644, 0.5804], ["O", 0.6422, 0.2542, 0.8933], ["O", 0.5844, 0.8533, 0.8593]]}, "structure_after_r2scan": {"lattice_angstrom": [[9.228, 5.328, 0.0], [-9.228, 5.328, 0.0], [0.0, 0.0, 50.064]], "sites_fractional": [["Si", 0.0073, 0.5076, 0.5474], ["Si", 0.168, 0.8378, 0.5471], ["Si", 0.9981, 0.9961, 0.5478], ["Si", 0.1635, 0.3268, 0.5491], ["Si", 0.3321, 0.6653, 0.5478], ["Si", 0.3339, 0.168, 0.5474], ["Si", 0.5018, 0.5005, 0.5452], ["Si", 0.668, 0.8326, 0.5483], ["Si", 0.5003, 0.997, 0.5481], ["Si", 0.6667, 0.3323, 0.5456], ["Si", 0.8304, 0.6638, 0.5461], ["Si", 0.833, 0.1694, 0.5483], ["C", 0.1702, 0.6704, 0.5348], ["C", 0.3357, 0.0021, 0.5349], ["C", 0.1654, 0.164, 0.535], ["C", 0.3318, 0.4977, 0.5362], ["C", 0.4992, 0.8301, 0.5354], ["C", 0.5011, 0.3338, 0.534], ["C", 0.6673, 0.6666, 0.5341], ["C", 0.8335, 0.0019, 0.5355], ["C", 0.6658, 0.1657, 0.5352], ["C", 0.8364, 0.4999, 0.5349], ["C", 0.9972, 0.8297, 0.5347], ["C", 0.0019, 0.3368, 0.5359], ["Si", 0.1677, 0.6675, 0.4971], ["Si", 0.3338, 0.0004, 0.4973], ["Si", 0.166, 0.166, 0.4975], ["Si", 0.3327, 0.4994, 0.4975], ["Si", 0.4995, 0.8325, 0.4975], ["Si", 0.4998, 0.3328, 0.4966], ["Si", 0.6671, 0.6672, 0.4967], ["Si", 0.8333, 0.0006, 0.4977], ["Si", 0.6662, 0.1661, 0.4972], ["Si", 0.8344, 0.5, 0.4969], ["Si", 0.9991, 0.8326, 0.497], ["Si", 0.0005, 0.3338, 0.4977], ["C", 0.1667, 0.5, 0.4846], ["C", 0.3333, 0.8333, 0.4846], ["C", 0.1667, 1.0, 0.4846], ["C", 0.3333, 0.3333, 0.4846], ["C", 0.5, 0.6667, 0.4846], ["C", 0.5, 0.1667, 0.4846], ["C", 0.6667, 0.5, 0.4846], ["C", 0.8333, 0.8333, 0.4846], ["C", 0.6667, 1.0, 0.4846], ["C", 0.8333, 0.3333, 0.4846], ["C", 0.0, 0.6667, 0.4846], ["C", 0.0, 0.1667, 0.4846], ["Si", 0.1667, 0.5, 0.4468], ["Si", 0.3333, 0.8333, 0.4468], ["Si", 0.1667, 1.0, 0.4468], ["Si", 0.3333, 0.3333, 0.4468], ["Si", 0.5, 0.6667, 0.4468], ["Si", 0.5, 0.1667, 0.4468], ["Si", 0.6667, 0.5, 0.4468], ["Si", 0.8333, 0.8333, 0.4468], ["Si", 0.6667, 1.0, 0.4468], ["Si", 0.8333, 0.3333, 0.4468], ["Si", 0.0, 0.6667, 0.4468], ["Si", 0.0, 0.1667, 0.4468], ["C", 0.1667, 0.6667, 0.4342], ["C", 0.3333, 0.0, 0.4342], ["C", 0.1667, 0.1667, 0.4342], ["C", 0.3333, 0.5, 0.4342], ["C", 0.5, 0.8333, 0.4342], ["C", 0.5, 0.3333, 0.4342], ["C", 0.6667, 0.6667, 0.4342], ["C", 0.8333, 0.0, 0.4342], ["C", 0.6667, 0.1667, 0.4342], ["C", 0.8333, 0.5, 0.4342], ["C", 0.0, 0.8333, 0.4342], ["C", 0.0, 0.3333, 0.4342], ["Si", 0.1667, 0.6667, 0.3965], ["Si", 0.3333, 0.0, 0.3965], ["Si", 0.1667, 0.1667, 0.3965], ["Si", 0.3333, 0.5, 0.3965], ["Si", 0.5, 0.8333, 0.3965], ["Si", 0.5, 0.3333, 0.3965], ["Si", 0.6667, 0.6667, 0.3965], ["Si", 0.8333, 0.0, 0.3965], ["Si", 0.6667, 0.1667, 0.3965], ["Si", 0.8333, 0.5, 0.3965], ["Si", 0.0, 0.8333, 0.3965], ["Si", 0.0, 0.3333, 0.3965], ["C", 1.0, 0.5, 0.384], ["C", 0.1667, 0.8333, 0.384], ["C", 0.0, 0.0, 0.384], ["C", 0.1667, 0.3333, 0.384], ["C", 0.3333, 0.6667, 0.384], ["C", 0.3333, 0.1667, 0.384], ["C", 0.5, 0.5, 0.384], ["C", 0.6667, 0.8333, 0.384], ["C", 0.5, 1.0, 0.384], ["C", 0.6667, 0.3333, 0.384], ["C", 0.8333, 0.6667, 0.384], ["C", 0.8333, 0.1667, 0.384], ["Si", 1.0, 0.5, 0.3462], ["Si", 0.1667, 0.8333, 0.3462], ["Si", 0.0, 0.0, 0.3462], ["Si", 0.1667, 0.3333, 0.3462], ["Si", 0.3333, 0.6667, 0.3462], ["Si", 0.3333, 0.1667, 0.3462], ["Si", 0.5, 0.5, 0.3462], ["Si", 0.6667, 0.8333, 0.3462], ["Si", 0.5, 1.0, 0.3462], ["Si", 0.6667, 0.3333, 0.3462], ["Si", 0.8333, 0.6667, 0.3462], ["Si", 0.8333, 0.1667, 0.3462], ["C", 0.1667, 0.6667, 0.3336], ["C", 0.3333, 0.0, 0.3336], ["C", 0.1667, 0.1667, 0.3336], ["C", 0.3333, 0.5, 0.3336], ["C", 0.5, 0.8333, 0.3336], ["C", 0.5, 0.3333, 0.3336], ["C", 0.6667, 0.6667, 0.3336], ["C", 0.8333, 0.0, 0.3336], ["C", 0.6667, 0.1667, 0.3336], ["C", 0.8333, 0.5, 0.3336], ["C", 0.0, 0.8333, 0.3336], ["C", 0.0, 0.3333, 0.3336], ["H", 0.1667, 0.6667, 0.3122], ["H", 0.3333, 0.0, 0.3122], ["H", 0.1667, 0.1667, 0.3122], ["H", 0.3333, 0.5, 0.3122], ["H", 0.5, 0.8333, 0.3122], ["H", 0.5, 0.3333, 0.3122], ["H", 0.6667, 0.6667, 0.3122], ["H", 0.8333, 0.0, 0.3122], ["H", 0.6667, 0.1667, 0.3122], ["H", 0.8333, 0.5, 0.3122], ["H", 0.0, 0.8333, 0.3122], ["H", 0.0, 0.3333, 0.3122], ["Si", 0.9942, 0.5006, 0.9999], ["Si", 0.1616, 0.8313, 0.9983], ["Si", 0.0014, 0.9982, 0.9987], ["Si", 0.1703, 0.3293, 0.9993], ["Si", 0.3302, 0.6648, 0.9988], ["Si", 0.3352, 0.1663, 0.0028], ["Si", 0.5002, 0.5012, 0.0045], ["Si", 0.6645, 0.8336, 0.9994], ["Si", 0.4989, 0.9991, 0.9989], ["Si", 0.667, 0.3349, 0.0017], ["Si", 0.8274, 0.6677, 0.999], ["Si", 0.835, 0.1675, 0.998], ["C", 0.1647, 0.6662, 0.0117], ["C", 0.3317, 0.9974, 0.012], ["C", 0.1668, 0.164, 0.0128], ["C", 0.3314, 0.4996, 0.0128], ["C", 0.4972, 0.8324, 0.0118], ["C", 0.5009, 0.333, 0.0146], ["C", 0.6653, 0.6694, 0.0135], ["C", 0.8341, 0.0008, 0.0113], ["C", 0.6673, 0.1669, 0.0115], ["C", 0.8301, 0.5013, 0.0128], ["C", 0.9975, 0.8318, 0.0119], ["C", 0.0016, 0.3337, 0.011], ["Si", 0.1665, 0.6668, 0.0497], ["Si", 0.3324, 0.9985, 0.05], ["Si", 0.166, 0.1657, 0.0504], ["Si", 0.3321, 0.5003, 0.0505], ["Si", 0.4991, 0.8329, 0.0498], ["Si", 0.5005, 0.333, 0.0516], ["Si", 0.6673, 0.6682, 0.0507], ["Si", 0.8336, 0.0001, 0.0495], ["Si", 0.6671, 0.1665, 0.0499], ["Si", 0.8329, 0.5005, 0.0503], ["Si", 0.9995, 0.8329, 0.0497], ["Si", 0.0004, 0.3331, 0.0495], ["C", 0.1667, 0.5, 0.0628], ["C", 0.3333, 0.8333, 0.0628], ["C", 0.1667, 1.0, 0.0628], ["C", 0.3333, 0.3333, 0.0628], ["C", 0.5, 0.6667, 0.0628], ["C", 0.5, 0.1667, 0.0628], ["C", 0.6667, 0.5, 0.0628], ["C", 0.8333, 0.8333, 0.0628], ["C", 0.6667, 1.0, 0.0628], ["C", 0.8333, 0.3333, 0.0628], ["C", 0.0, 0.6667, 0.0628], ["C", 0.0, 0.1667, 0.0628], ["Si", 0.1667, 0.5, 0.1006], ["Si", 0.3333, 0.8333, 0.1006], ["Si", 0.1667, 1.0, 0.1006], ["Si", 0.3333, 0.3333, 0.1006], ["Si", 0.5, 0.6667, 0.1006], ["Si", 0.5, 0.1667, 0.1006], ["Si", 0.6667, 0.5, 0.1006], ["Si", 0.8333, 0.8333, 0.1006], ["Si", 0.6667, 1.0, 0.1006], ["Si", 0.8333, 0.3333, 0.1006], ["Si", 0.0, 0.6667, 0.1006], ["Si", 0.0, 0.1667, 0.1006], ["C", 0.1667, 0.6667, 0.1132], ["C", 0.3333, 0.0, 0.1132], ["C", 0.1667, 0.1667, 0.1132], ["C", 0.3333, 0.5, 0.1132], ["C", 0.5, 0.8333, 0.1132], ["C", 0.5, 0.3333, 0.1132], ["C", 0.6667, 0.6667, 0.1132], ["C", 0.8333, 0.0, 0.1132], ["C", 0.6667, 0.1667, 0.1132], ["C", 0.8333, 0.5, 0.1132], ["C", 0.0, 0.8333, 0.1132], ["C", 0.0, 0.3333, 0.1132], ["Si", 0.1667, 0.6667, 0.1509], ["Si", 0.3333, 0.0, 0.1509], ["Si", 0.1667, 0.1667, 0.1509], ["Si", 0.3333, 0.5, 0.1509], ["Si", 0.5, 0.8333, 0.1509], ["Si", 0.5, 0.3333, 0.1509], ["Si", 0.6667, 0.6667, 0.1509], ["Si", 0.8333, 0.0, 0.1509], ["Si", 0.6667, 0.1667, 0.1509], ["Si", 0.8333, 0.5, 0.1509], ["Si", 0.0, 0.8333, 0.1509], ["Si", 0.0, 0.3333, 0.1509], ["C", 1.0, 0.5, 0.1633], ["C", 0.1667, 0.8333, 0.1633], ["C", 0.0, 0.0, 0.1633], ["C", 0.1667, 0.3333, 0.1633], ["C", 0.3333, 0.6667, 0.1633], ["C", 0.3333, 0.1667, 0.1633], ["C", 0.5, 0.5, 0.1633], ["C", 0.6667, 0.8333, 0.1633], ["C", 0.5, 1.0, 0.1633], ["C", 0.6667, 0.3333, 0.1633], ["C", 0.8333, 0.6667, 0.1633], ["C", 0.8333, 0.1667, 0.1633], ["Si", 1.0, 0.5, 0.2012], ["Si", 0.1667, 0.8333, 0.2012], ["Si", 0.0, 0.0, 0.2012], ["Si", 0.1667, 0.3333, 0.2012], ["Si", 0.3333, 0.6667, 0.2012], ["Si", 0.3333, 0.1667, 0.2012], ["Si", 0.5, 0.5, 0.2012], ["Si", 0.6667, 0.8333, 0.2012], ["Si", 0.5, 1.0, 0.2012], ["Si", 0.6667, 0.3333, 0.2012], ["Si", 0.8333, 0.6667, 0.2012], ["Si", 0.8333, 0.1667, 0.2012], ["C", 0.1667, 0.6667, 0.2138], ["C", 0.3333, 0.0, 0.2138], ["C", 0.1667, 0.1667, 0.2138], ["C", 0.3333, 0.5, 0.2138], ["C", 0.5, 0.8333, 0.2138], ["C", 0.5, 0.3333, 0.2138], ["C", 0.6667, 0.6667, 0.2138], ["C", 0.8333, 0.0, 0.2138], ["C", 0.6667, 0.1667, 0.2138], ["C", 0.8333, 0.5, 0.2138], ["C", 0.0, 0.8333, 0.2138], ["C", 0.0, 0.3333, 0.2138], ["H", 0.1667, 0.6667, 0.2351], ["H", 0.3333, 0.0, 0.2351], ["H", 0.1667, 0.1667, 0.2351], ["H", 0.3333, 0.5, 0.2351], ["H", 0.5, 0.8333, 0.2351], ["H", 0.5, 0.3333, 0.2351], ["H", 0.6667, 0.6667, 0.2351], ["H", 0.8333, 0.0, 0.2351], ["H", 0.6667, 0.1667, 0.2351], ["H", 0.8333, 0.5, 0.2351], ["H", 0.0, 0.8333, 0.2351], ["H", 0.0, 0.3333, 0.2351], ["Si", 0.1193, 0.2988, 0.7858], ["Ca", 0.6595, 0.1652, 0.94], ["O", 0.654, 0.7057, 0.6868], ["O", 0.2266, 0.7576, 0.6213], ["O", 0.5191, 0.4964, 0.5789], ["O", 0.4014, 0.7239, 0.9018], ["Si", 0.4812, 0.655, 0.6818], ["O", 0.6595, 0.8299, 0.9668], ["O", 0.0357, 0.1579, 0.9101], ["O", 0.9104, 0.7205, 0.6514], ["O", 0.5759, 0.0719, 0.6402], ["O", 0.4741, 0.3599, 0.9275], ["Si", 0.6773, 0.0966, 0.7075], ["Ca", 0.3705, 0.8095, 0.8406], ["Si", 0.5749, 0.8049, 0.8905], ["O", 0.9939, 0.3295, 0.7955], ["O", 0.8326, 0.1681, 0.965], ["O", 0.9031, 0.3083, 0.9021], ["Ca", 0.3394, 0.3417, 0.6068], ["Ca", 0.3628, 0.1014, 0.7138], ["O", 0.201, 0.6229, 0.8629], ["Ca", 0.7, 0.0869, 0.865], ["O", 0.6734, 0.3553, 0.5793], ["Si", 0.4531, 0.1323, 0.8833], ["O", 0.1744, 0.213, 0.6736], ["O", 0.8224, 0.5954, 0.6998], ["Ca", 0.3279, 0.8528, 0.939], ["Ca", 0.0656, 0.7329, 0.7214], ["Ca", 0.8547, 0.3549, 0.608], ["O", 0.0659, 0.6349, 0.6819], ["Si", 0.7522, 0.6923, 0.7116], ["O", 0.1059, 0.6126, 0.7544], ["Ca", 0.8657, 0.8949, 0.6647], ["O", 0.8937, 0.855, 0.7148], ["O", 0.3661, 0.0449, 0.9093], ["O", 0.4258, 0.6791, 0.7119], ["O", 0.3154, 0.8608, 0.7188], ["O", 0.2134, 0.2704, 0.8071], ["O", 0.9759, 0.5003, 0.9677], ["Si", 0.4266, 0.811, 0.7293], ["O", 0.8106, 0.665, 0.9671], ["O", 0.1655, 0.8441, 0.5791], ["O", 0.1421, 0.6452, 0.916], ["O", 0.1918, 0.4413, 0.9004], ["Ca", 0.1152, 0.4509, 0.9462], ["O", 0.6616, 0.6309, 0.7382], ["O", 0.2336, 0.6667, 0.8048], ["O", 0.7232, 0.0364, 0.6813], ["O", 0.5022, 0.4842, 0.9715], ["O", 0.7391, 0.9397, 0.6345], ["Ca", 0.0379, 0.4501, 0.8336], ["Ca", 0.0369, 0.4062, 0.6644], ["O", 0.0272, 0.5389, 0.5816], ["Ca", 0.5104, 0.6461, 0.9436], ["O", 0.8159, 0.5113, 0.8998], ["O", 0.4128, 0.2511, 0.8712], ["Ca", 0.1964, 0.1483, 0.9392], ["Ca", 0.589, 0.4705, 0.8917], ["Si", 0.1745, 0.613, 0.6024], ["O", 0.8247, 0.3563, 0.8554], ["O", 0.8706, 0.2133, 0.6414], ["Si", 0.2623, 0.3439, 0.6951], ["Si", 0.2286, 0.612, 0.894], ["O", 0.8342, 0.1852, 0.5806], ["Ca", 0.96, 0.1198, 0.606], ["O", 0.1212, 0.481, 0.6237], ["Ca", 0.8365, 0.9896, 0.9413], ["O", 0.1585, 0.3142, 0.5816], ["Ca", 0.0159, 0.3743, 0.7409], ["Ca", 0.3506, 0.0152, 0.6041], ["O", 0.6444, 0.3358, 0.9672], ["Ca", 0.2215, 0.2216, 0.8483], ["Si", 0.9051, 0.5978, 0.6702], ["O", 0.3649, 0.1929, 0.9694], ["O", 0.4471, 0.7374, 0.6596], ["Si", 0.805, 0.3712, 0.8866], ["O", 0.6656, 0.8188, 0.58], ["O", 0.6229, 0.6914, 0.9005], ["O", 0.6268, 0.4563, 0.6226], ["O", 0.2252, 0.9932, 0.6782], ["O", 0.3967, 0.4788, 0.6783], ["O", 0.9929, 0.9795, 0.5799], ["O", 0.1566, 0.8293, 0.9656], ["Ca", 0.529, 0.8346, 0.6083], ["O", 0.3538, 0.1862, 0.6396], ["O", 0.3141, 0.6529, 0.5822], ["Si", 0.658, 0.4911, 0.5919], ["O", 0.0564, 0.1897, 0.7601], ["O", 0.0422, 0.2633, 0.8608], ["O", 0.235, 0.4682, 0.7704], ["O", 0.3449, 0.1817, 0.5798], ["O", 0.1519, 0.395, 0.7049], ["O", 0.8223, 0.1888, 0.7247], ["Si", 0.0412, 0.2848, 0.8926], ["Ca", 0.9895, 0.8116, 0.6066], ["O", 0.0673, 0.0169, 0.6371], ["O", 0.5001, 0.003, 0.9664], ["Si", 0.5012, 0.3453, 0.9582], ["O", 0.1849, 0.3213, 0.9669], ["O", 0.34, 0.3015, 0.7184], ["O", 0.6633, 0.9622, 0.9054], ["O", 0.5803, 0.1671, 0.6998], ["O", 0.5016, 0.9883, 0.5803], ["O", 0.8339, 0.4367, 0.6584], ["O", 0.4638, 0.034, 0.8592], ["Ca", 0.9575, 0.6531, 0.9403], ["O", 0.3259, 0.6541, 0.9655], ["Si", 0.7202, 0.0662, 0.6483], ["Ca", 0.8648, 0.0144, 0.741], ["Ca", 0.589, 0.287, 0.6551], ["O", 0.3925, 0.7411, 0.7594], ["O", 0.5919, 0.9499, 0.7279], ["Si", 0.206, 0.097, 0.6565], ["Si", 0.2327, 0.626, 0.7742], ["Ca", 0.4293, 0.5081, 0.7442], ["O", 0.0132, 0.0061, 0.966], ["Ca", 0.2826, 0.8122, 0.6639], ["O", 0.8057, 0.636, 0.5806], ["O", 0.6345, 0.2336, 0.8934], ["O", 0.5775, 0.8363, 0.8587]]}, "definitions": "The barrier for holes is the channel's valence edge less the insulator's, and that for electrons is the insulator's conduction edge less the channel's. By our own rule, the glass's valence edge passes over one filled level for every 20 anions, which in oxides usually puts it 0.2 to 0.7 eV under the highest, and with nitrogen can put it further. Its conduction edge passes over up to as many empty levels that are spread over fewer than ten atoms.", "run_times": ["r²SCAN and HSE06 on the channel's crystal (8 atoms): 8 s on 16 vCPUs (Intel Xeon).", "melt, quench and vibrations of the glass with PET-MAD, 6 runs (113 atoms): 1,828 to 2,548 s each on 4 vCPUs (AMD EPYC).", "r²SCAN relaxation of the glass in the DFT code, 6 runs (113 atoms): 233 to 663 s each on 16 vCPUs (AMD EPYC, Intel Xeon).", "levels of the glass in the DFT code, once with HSE06 and twice with dielectric-dependent PBE0, 6 runs (113 atoms): 206 to 513 s each on 16 vCPUs (AMD EPYC, Intel Xeon).", "melt and quench of the insulator on the channel with PET-MAD, 10 runs (288 atoms): 1,222 to 1,606 s each on 16 vCPUs (AMD EPYC).", "r²SCAN relaxation of the stack in the DFT code, 10 runs (384 atoms): 162 to 609 s each on 16 vCPUs (AMD EPYC, Intel Xeon)."]}